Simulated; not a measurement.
{"formula": "Cs2CdVBr6", "space_group": "Fm-3m", "property": "magnetocrystalline anisotropy and orbital moments", "method": {"name": "r²SCAN with spin–orbit coupling, in the projected form, by second variation", "program": "dft", "known_error": "On insulators with first-row d³ or high-spin d⁵ ions in our tests, it missed the measured anisotropy by up to 0.35 meV per magnetic atom. On eight of those in the DFT code, second variation missed by up to 0.13 meV, which was half of that crystal's measured value, and gave the wrong sign for one with a tiny anisotropy. r²SCAN has no unique form for spins that can tilt. On 60 random magnets with small cells, in the DFT code but with older PAW data and coarser k-meshes, the spin–orbit part in its multicollinear form, which we trust less, differed from the projected form's by a median of 21%, and had the other sign for 6. In the projected form, second variation came within 10% of self-consistent runs for 56 of the 58 of those that had both."}, "notes": ["Spin–orbit coupling is added to the collinear state by second variation. In r²SCAN the spin moments within atomic spheres are V ±2.59 μB. This calculation leaves out the U, so its moments and gap differ from the ground state's. Without spin–orbit coupling, and on a rough k-mesh, the gap is about 1.3 eV.", "The anisotropy is for 0 K, and includes the dipolar energy. We haven't tested the orbital moments against measurements.", "The remaining notes are on the crystal's structure and ground state.", "In our tests on five chlorides and bromides, the gap in r²SCAN with a U was up to 1.5 eV too narrow.", "r²SCAN+U+rVV10 can choose the wrong magnetic order, or give one to a crystal that really has none."], "caution": "Some of these results are doubtful; see the notes after them.", "structure": {"cell": {"a": 10.813}, "sites": [["Cs", "8c", 0.25, 0.25, 0.25], ["Cd", "4a", 0, 0, 0], ["V", "4b", 0.5, 0.5, 0.5], ["Br", "24e", 0.2543, 0, 0]], "relaxed_in": "r²SCAN+U+rVV10 (U = 1 eV on V)", "starting_structure": "a calculated one from the Alexandria database"}, "values": {"anisotropy_constant_MJ_per_m3": -0.0065, "anisotropy_energy_meV_per_magnetic_atom": -0.013, "easy_plane_at_right_angles_to": "c", "direction_is_clear_of_the_known_error": false, "orbital_moments_μB": {"spins along c": {"V": -0.017}, "spins along a": {"V": -0.017}}}, "ground_state": {"method": "r²SCAN+U+rVV10", "program": "dft", "energy_above_hull_meV_per_atom": 46, "magnetic_order": "antiferromagnetic"}, "notes_on_the_results": {"notes": ["In the calculated order, spins are opposed in 2/3 of the V–V pairs at 7.65 Å and in none at 10.81 Å. The real crystal's pattern can be another.", "The spins come out lying in the plane at right angles to c. Along c they cost 0.0128 meV per magnetic atom more, so K = −0.0065 MJ/m³, to within about 0.0003 from the k-points and their smearing. K is less than semilocal functionals usually miss by in an insulator, so which direction is easier isn't settled. The order has less symmetry than the crystal, and this is for the domain whose spins are reversed by the shortest step along [011] and kept by that along [110].", "In meV per magnetic atom, the energy along a less that along c is made of −0.0079 from spin–orbit coupling in second variation and −0.0049 from the dipolar fields between the atoms (without a sample's shape). Half the change in each element's spin–orbit energy is Cs +0.0002, Cd −0.0025, V +0.0022, Br −0.0079. That splits what two elements cause together equally between them, and would add up to the first part if second order were exact.", "Orbital moments are means over a site's atoms, projected on orthogonalised (Löwdin) atomic orbitals, in second variation, and positive where parallel to the atom's spin.", "The dipolar part is summed over the spin density of the run without spin–orbit coupling. It leaves out each atom's field on itself, taking an atom to be all the points that lie nearest to it.", "In its projected form, r²SCAN sees the spin density only along the direction that is being tested, so a tilt of the spins away from that direction has no exchange field.", "The finest k-mesh has 216 points, with a smearing of 0.05 eV. The directions are compared by their free energies at that smearing. The PAW data and the cutoff, of 429 eV, are the defaults of the DFT code.", "The remaining notes are on the crystal's structure and ground state.", "The spins lie 7.6 Å or more apart and hardly couple, so they would be paramagnetic at all but the lowest temperatures."]}, "run_times": {"this_property": ["r²SCAN single point (20 atoms, 3×3×3 k-mesh, spin-polarised): 18 s on 8 vCPUs (Intel Xeon).", "NumPy and SciPy, dipolar sum over the spin density: 17 s on 8 vCPUs (Intel Xeon).", "r²SCAN single point with force-theorem magnetic anisotropy, continued from the converged state (20 atoms, 3×3×3 k-mesh, 6×6×6 k-mesh for the non-self-consistent bands, spin-polarised): 3.3 min on 8 vCPUs (Intel Xeon).", "Together these used 31 vCPU-minutes."]}}